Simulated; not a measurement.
{"formula": "CuInGeSe4", "space_group": "I-4", "property": "self-trapping of a carrier as a small polaron", "of": {"carrier": "electron"}, "method": {"name": "r²SCAN+rVV10 supercell at one k-point, searched from several distortions in PBEsol, with the carrier's self-interaction avoided by taking its energy from an orbital of the distorted, neutral cell and its forces from a run with a twentieth of it", "program": "VASP 6.6.1, with our DFT code for the permittivities", "known_error": "In 34 cases in oxides and halides, of which only three were free holes, it agreed with measurement on whether a carrier traps itself."}, "notes": ["A starting distortion around a single atom was calculated for Ge, and for no other element.", "The remaining notes are on the crystal's structure and ground state.", "r²SCAN+rVV10 puts Cu's and Ag's filled d levels too high, so such a compound's gap is typically 0.6 to 1.1 eV too narrow, and can close."], "caution": "Some of these results are doubtful; see the notes after them.", "structure": {"cell": {"a": 5.744, "c": 10.655}, "sites": [["Cu", "2a", 0, 0, 0], ["In", "2b", 0, 0, 0.5], ["Ge", "2c", 0, 0.5, 0.25], ["Se", "8g", 0.2372, 0.232, 0.137]], "relaxed_in": "r²SCAN+rVV10", "starting_structure": "a calculated one from the Materials Project"}, "values": {"trapping_energy_eV": 0.0}, "ground_state": {"method": "r²SCAN+rVV10", "program": "our DFT code", "energy_above_hull_meV_per_atom": 0, "magnetic_order": "none"}, "notes_on_the_results": {"notes": ["The supercell has 56 atoms, and its images lie 11.5 Å apart. In that cell, at one mean-value k-point, away from Γ, VASP relaxed one starting distortion with PBEsol, in which it never bound the electron, and then that one with r²SCAN+rVV10. In r²SCAN+rVV10, at that k-point, the undistorted cell's lowest empty orbital is 57% on Se, 26% on Ge, 10% on Cu and 6% on In, counting only what lies within spheres about the atoms, which would miss much of it if it is s-like.", "No self-trapped electron was found. From the likeliest starting structure it spread too far to count as localised in both functionals, even when the forces that it exerts on the atoms were artificially increased. So the trapping energy is given as 0. A large polaron, wider than the cell, isn't ruled out.", "Another form of this crystal is 2 meV per atom lower, so this one may be unstable to a distortion that this supercell can't hold."]}, "run_times": {"this_property": ["Our DFT code, r²SCAN single point, 2 runs (7 atoms): 8 s (4×4×4 k-mesh) and 12 s (245 k-points) on 4 vCPUs (AMD EPYC).", "Our DFT code, r²SCAN single point with band energies, 2 runs (7 atoms, 4×4×4 k-mesh): 7 s (bands at 3 k-points) and 14 s (bands at 62 k-points) on 4 vCPUs (AMD EPYC).", "Our DFT code, r²SCAN DFPT Γ-point phonons, permittivity and Born charges with their ground state (7 atoms, 128 k-points, 9×9×9 k-mesh for the density and further k-points of its own for the field's response): 6.8 min on 4 vCPUs (Intel Xeon 6975P-C).", "pydefect, finite-size charge corrections, 2 runs: 2 to 3 s each on 4 vCPUs (AMD EPYC)."]}}